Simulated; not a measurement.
{"formula": "YAuTe2", "space_group": "Cm", "property": "spin–orbit splittings at the band edges", "method": {"name": "r²SCAN with spin–orbit coupling", "program": "dft", "known_error": "In our tests on 11 semiconductors with no atom heavier than tellurium, r²SCAN's split-off energies were typically 5% under the measured ones (in Carrier and Wei, arXiv:cond-mat/0403409), while its gaps are usually too narrow, and its spin splittings have had only one test against measurement (Sakano et al., arXiv:1205.3005)."}, "notes": ["The bands, and so the gap, were made self-consistent with spin–orbit coupling, with no atom moved.", "Coordinates of k are in the reciprocal axes of the conventional cell.", "The remaining notes are on the crystal's structure and ground state.", "Without spin–orbit coupling, a narrow gap in r²SCAN+rVV10 of a compound of Sb, Te, Hg or Tl can be too wide as well as too narrow.", "With spin–orbit coupling a gap in r²SCAN+rVV10 is usually too narrow, so it needn't be nearer the real one than the gap without."], "caution": "The crystal's structure or ground state is in some doubt; see the notes after the results.", "values": {"r²SCAN_gap_without_the_coupling_eV": 0.81, "r²SCAN_gap_with_the_coupling_eV": 0.68, "valence_top_at": "near k = (0.08, 0.03, −0.06)", "conduction_bottom_at": "near k = (0.18, 0, 0.02)", "valence_split_off_energy_eV": 0.49, "valence_spin_splitting_meV": 47, "valence_spin_splitting_coefficient_α_eV_Å": 0.3, "conduction_spin_splitting_meV": 4}, "structure": {"cell": {"a": 14.331, "b": 8.097, "c": 4.15, "beta": 105.75}, "sites": [["Y", "2a", 0, 0, 0], ["Y", "2a", 0.4165, 0, 0.9648], ["Au", "4b", 0.0662, 0.2734, 0.4915], ["Te", "2a", 0.1758, 0, 0.7424], ["Te", "2a", 0.6353, 0, 0.1261], ["Te", "4b", 0.3732, 0.2702, 0.4264]], "relaxed_in": "r²SCAN+rVV10", "starting_structure": "a calculated one from the Alexandria database"}, "ground_state": {"method": "r²SCAN+rVV10", "program": "dft", "energy_above_hull_meV_per_atom": 58, "magnetic_order": "none"}, "notes_on_the_results": {"notes": ["Without the coupling, the valence edge at Γ has three levels within 296 meV. With it, the second pair of levels there lies 244 meV lower than the first, and the third 652 meV lower. That fits one threefold level which the crystal field has split, with a split-off energy of 488 meV, though the levels' orbitals weren't examined.", "Without the coupling, the conduction edge isn't a threefold level that lies clear of the other bands, so it gets no split-off energy.", "Spins at the valence edge: the band's two branches lie 47 meV apart. The edge lies 0.088 Å⁻¹ from Γ, where time reversal makes them meet, and 10 meV higher than the band there. Near Γ they part by 2αk, with a linear coefficient α of 0.30 eV Å roughly along [1 0 −3], 0.19 along [0 1 0], and next to nothing at right angles to both. The spins turn the opposite way to k as k goes round the point, in Dresselhaus's pattern. Their component along any one axis makes up at most 72% of their squared length, with each direction of k weighted by its splitting squared. Rashba's pattern makes up 13% of the spins' squared length, with the same weights.", "Spins at the conduction edge: the band's two branches lie 3.6 meV apart. The edge lies 0.098 Å⁻¹ from Γ, where time reversal makes them meet, and 7.7 meV lower than the band there. That is more than the splitting, so the edge has been moved by something else, and no linear coefficient describes it. Close to Γ the band's branches part by 2αk, with α of 0.11 eV Å along [0 1 0], 0.07 roughly along [1 0 2], and next to nothing at right angles to both, which doesn't count as the edge's.", "The remaining notes are on the crystal's structure and ground state.", "Another structure of this formula, one from Alexandria in space group Cm too but with its atoms arranged differently, lies 15 meV per atom below the crystal."]}, "run_times": {"this_property": ["r²SCAN single point, 2 runs (8 atoms): 10 s (45 k-points) and 28 s (192 k-points) on 4 vCPUs (AMD EPYC).", "r²SCAN single point with band energies (8 atoms, 112 k-points, bands at 150 k-points): 13 s on 16 vCPUs (AMD EPYC).", "r²SCAN single point with band energies, 2 runs (8 atoms, 112 k-points): 19 s (bands at 11 k-points) and 22 s (bands at 24 k-points) on 4 vCPUs (AMD EPYC).", "r²SCAN+SOC single point with band energies (8 atoms, 64 k-points, with a search for the band edges over many further k-points): 54 s on 16 vCPUs (AMD EPYC).", "Together these used 23 vCPU-minutes."]}}